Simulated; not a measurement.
{"formula": "Y3AgAl3", "space_group": "C2/m", "property": "orbital make-up of the electronic states", "method": {"name": "r²SCAN, with Löwdin's projections of the states", "program": "our DFT code", "known_error": "In our tests on 61 crystals, our DFT code and VASP agreed within 0.05 eV on a centre and 1 point on a share nine times in ten, but another choice of orbitals often changes a share by 10 to 60% of itself, and typically moves a centre by 0.1 eV, or by 0.3 for an early metal's d and 0.7 for a metal's p."}, "notes": ["Our DFT code projects the states on free atoms' orbitals, made orthogonal by Löwdin's method, and our own script averages over energy, so counts and shares are approximate.", "A shell's centre is the mean energy of the middle 80% of its filled states, over all its element's atoms, and its marks are the means around their 10% and 90% points. Its count includes its share of the bonds, so a formally empty shell has one too.", "Energies are from the Fermi level, and states are counted down to −12 eV, or −17 for Y 4d and Al 3p. A shell may have gaps between its marks, so its centre is a mean and needn't be a level. Weight in a distant band can pull a mark far out, and the centre too.", "Densities of states are of both spins, and are converged to about 5%, except beside narrow peaks and in dips. Those at the Fermi level are averaged over about 0.1 eV, so beside a steep edge they take in its tail.", "The rest of the states lies in shells that aren't named, such as most elements' outer s, or in no orbital, as between the atoms. Most metals' empty p shells aren't projected on, so their neighbours' counts and shares take in part of that weight.", "The d shell of Y is wide enough to take in part of the neighbours' states, so its weight in the filled states and at the Fermi level can be too high."], "caution": "The crystal's structure or ground state is in some doubt; see the notes after the results.", "values": {"filled_shells": {"Y 4d": {"electrons_per_atom": 2.0, "centre_eV": -1.47, "lower_mark_eV": -4.8, "upper_mark_eV": -0.2}, "Ag 4d": {"electrons_per_atom": 9.7, "centre_eV": -5.35, "lower_mark_eV": -5.9, "upper_mark_eV": -4.5}, "Al 3p": {"electrons_per_atom": 2.5, "centre_eV": -1.81, "lower_mark_eV": -5.1, "upper_mark_eV": -0.4}}, "states_at_the_fermi_level_per_eV_per_atom": 0.6, "mean_states_per_eV_per_atom_in_ranges_from_the_fermi_level": {"−1.5 to 0 eV": 0.8, "−0.3 to 0 eV": 0.74, "0 to 0.3 eV": 0.52, "0 to 1.5 eV": 0.57}, "shares_at_the_fermi_level_percent": {"Y 4d": 63, "Al 3p": 28, "Ag 4d": 2, "the rest": 7}, "states_at_the_fermi_level_per_eV_per_atom_of_its_element": {"Y 4d": 0.87, "Ag 4d": 0.072, "Al 3p": 0.39}}, "structure": {"cell": {"a": 10.969, "b": 4.471, "c": 14.449, "beta": 110.09}, "sites": [["Y", "4i", 0.03, 0, 0.3789], ["Y", "4i", 0.1027, 0, 0.9219], ["Y", "4i", 0.2413, 0, 0.2243], ["Ag", "4i", 0.2533, 0, 0.6021], ["Al", "4i", 0.3703, 0, 0.4575], ["Al", "4i", 0.3919, 0, 0.9245], ["Al", "4i", 0.4636, 0, 0.7673]], "relaxed_in": "r²SCAN", "starting_structure": "a calculated one from the Alexandria database"}, "ground_state": {"method": "r²SCAN", "program": "our DFT code", "energy_above_hull_meV_per_atom": 20, "magnetic_order": "ferromagnetic"}, "notes_on_the_results": {"notes": ["Within 1.5 eV of the Fermi level the density of states, per eV and atom and averaged over about 0.1 eV, is highest (1.17) at −0.45 eV. It stays above half of that from −1.38 to +0.03 eV. Within 1.5 eV of the Fermi level it is lowest (0.48) at the lower end of that range.", "The remaining notes are on the crystal's structure and ground state.", "DFT often gives a metal weak moments that the real one lacks, so this one's may not be real."]}, "run_times": {"this_property": ["Our DFT code, r²SCAN single point with density of states (14 atoms, 9×9×9 k-mesh, 16×16×16 k-mesh for the density of states, spin-polarised): 6.4 min on 16 vCPUs (AMD EPYC)."]}}